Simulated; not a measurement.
{"formula": "NbNiTe5", "space_group": "Cmcm", "property": "pair of antisites", "of": {"defect": "Nb and Ni on each other's sites", "charge": 0}, "method": {"name": "r²SCAN+rVV10 supercell, relaxed in a fixed cell", "program": "dft", "known_error": "It wasn't checked against measurement; in our tests larger cells changed it by up to 0.52 eV, and may change it by more where the two atoms aren't neighbours or leave their sites."}, "notes": ["Two nearby atoms of unlike elements, from among Nb, Ni and Te, were exchanged in a supercell of 70 atoms that repeats every 11.4 Å, and all atoms were relaxed in the fixed cell.", "An element's sites are numbered in the order in which the structure lists them.", "The values leave out spin–orbit coupling."], "structure": {"cell": {"a": 3.683, "b": 13.386, "c": 15.109}, "sites": [["Ni", "4a", 0, 0, 0], ["Nb", "4c", 0, 0.4891, 0.25], ["Te", "4c", 0, 0.8293, 0.25], ["Te", "8f", 0, 0.1006, 0.1441], ["Te", "8f", 0, 0.3957, 0.0743]], "relaxed_in": "r²SCAN+rVV10", "starting_structure": "a calculated one from the Materials Project"}, "values": {"energy_to_exchange_two_nearby_atoms_eV": 2.45}, "ground_state": {"method": "r²SCAN+rVV10", "program": "dft", "energy_above_hull_meV_per_atom": 0, "magnetic_order": "none"}, "notes_on_the_results": {"notes": ["The cheapest pair that stays exchanged is Nb–Ni (4.20 Å), whose exchange takes 2.45 eV.", "The mean distance to the atoms that were nearest to each site goes from 2.87 to 2.98 Å with Ni on Nb's site (8 Te, which end at 2.55 to 4.23 Å) and from 2.57 to 2.84 Å with Nb on Ni's site (6 Te, which end at 2.69 to 3.05 Å). Those atoms are each site's nearest before the swap, and needn't be so afterwards. The distances that shorten by 0.4 Å or more, to under 3.6 Å, are 1 Nb–Te from 4.41 to 2.96 Å, 1 Te–Te from 3.78 to 3.19 Å, 1 Te–Te from 3.97 to 3.39 Å and 1 Te–Te from 4.09 to 3.59 Å. In all, 1 Nb, 1 Ni and 3 Te move by 0.7 to 1.0 Å.", "A learned potential (PET-OMat) gave DFT its first guesses, and found no other low minimum by pushing the atoms around this pair, leaving aside any in which it goes back. Also relaxed: Ni–Te2 (2.56 Å), 0.40 eV higher; Ni–Te3 (5.41 Å), 1.52 eV higher. Part of that comparison is only on the relaxation's coarser k-points. Ni–Te3 (2.57 Å), Nb–Te1 (2.82 Å), Nb–Te2 (2.86 Å) and Ni–Te3 (5.81 Å) don't count, since on relaxing one of the two atoms goes back to its own site, or to another site of its element, or a like atom takes the site that it left. But the exchange of Ni–Te3 (2.57 Å) then leaves another defect, with an atom of Ni 4.2 Å from the nearest Ni site. That takes only about 1.5 eV, on the relaxation's k-points and with no further check, so the crystal may disorder more easily than its swap suggests. Further pairs were relaxed only with that potential, which puts Ni–Te1 (4.41 Å), Nb–Te3 (2.93 Å), Nb–Te2 (5.94 Å) and 2 more higher, though it can misrank them."]}, "run_times": {"this_property": ["The learned potential PET-OMat, relaxations of a supercell with an antisite pair, 2 runs (70 atoms): 52 s (5 defect positions) and 71 s (7 defect positions) on 16 vCPUs (AMD EPYC).", "r²SCAN+rVV10 relaxation in a fixed cell, 10 runs (70 atoms, 8 k-points): from 70 s (5 steps) to 8.2 min (29 steps) on 16 vCPUs (AMD EPYC), summing to 28 min.", "r²SCAN+rVV10 single point, 16 runs: from 21 s (14 atoms, 480 k-points) to 8.4 min (70 atoms, 96 k-points, spin-polarised) on 16 vCPUs (AMD EPYC), summing to 40 min.", "r²SCAN+rVV10 single point (14 atoms, 40 k-points): 16 s on 4 vCPUs (AMD EPYC).", "Together these used 19 vCPU-hours.", "Its runs, timed or not, include those on the perfect crystal."]}}